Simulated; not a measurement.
{"formula": "KIn2PuCl6", "space_group": "C2", "property": "magnetic ground state among collinear orders", "method": {"name": "r²SCAN+U (U = 1 eV on Pu)", "program": "dft", "known_error": "Our tests don't give its error for the magnetic order of a compound of Np or Pu, and it can choose the wrong order, or give one to a crystal that really has none."}, "notes": ["The moments are spins alone, and a site's is that within a sphere whose radius is about 0.4 of its atom's shortest bond.", "The values with spin–orbit coupling rest on a further run, with no atom moved and the spins started along c. All the others leave it out. A small change in an actinide's spin doesn't show that the coupling matters little.", "The moments on plutonium are the spins alone, without the orbital moment, which opposes the spin and is usually as large or larger. The real moments on plutonium, and their order, may be quite different, or they may vanish. With five 5f electrons plutonium's real moment is about 1 μB at most, and with six it is zero, so a larger spin here doesn't mean a larger real moment.", "With spin–orbit coupling a gap in r²SCAN+U is usually too narrow, so it needn't be nearer the real one than the gap without."], "caution": "Some of these results are doubtful; see the notes after them.", "values": {"magnetic_order": "ferromagnetic", "kind_of_order_is_decided_in_this_method": false, "net_moment_μB_per_formula_unit": 5.0, "magnetisation_T": 0.17, "site_moments_μB": {"Pu": 4.71}, "with_spin_orbit": {"sizes_of_spin_moments_μB": {"Pu": 4.55}, "net_spin_moment_μB_per_formula_unit": 4.85}, "without_it_on_the_same_k_points": {"sizes_of_spin_moments_μB": {"Pu": 4.71}, "net_spin_moment_μB_per_formula_unit": 5.0}, "list_of_orders": [{"order": "spins opposed in all of the Pu–Pu pairs at 7.56 Å and none at 8.14 Å", "energy_meV_per_magnetic_atom": -0.6}, {"order": "spins opposed in half of the Pu–Pu pairs at 7.56 Å and all at 8.14 Å", "energy_meV_per_magnetic_atom": -0.6}, {"order": "spins opposed in none of the Pu–Pu pairs at 7.56 Å and all at 8.14 Å", "energy_meV_per_magnetic_atom": -0.5}, {"order": "spins opposed in all of the Pu–Pu pairs at 7.56 Å and all at 8.14 Å", "energy_meV_per_magnetic_atom": -0.1}, {"order": "parallel spins", "energy_meV_per_magnetic_atom": 0}]}, "structure": {"cell": {"a": 13.014, "b": 7.686, "c": 8.14, "beta": 122.44}, "sites": [["K", "2a", 0, 0, 0], ["In", "4c", 0.2411, 0.9424, 0.7116], ["Pu", "2b", 0, 0.5108, 0.5], ["Cl", "4c", 0.0711, 0.2702, 0.3358], ["Cl", "4c", 0.0771, 0.7622, 0.3507], ["Cl", "4c", 0.2256, 0.572, 0.8259]], "relaxed_in": "r²SCAN+U (U = 1 eV on Pu)", "starting_structure": "a calculated one from the Alexandria database"}, "ground_state": {"method": "r²SCAN+U", "program": "dft", "energy_above_hull_meV_per_atom": 43}, "notes_on_the_results": {"notes": ["By their coarse meshes of k-points, the list's energies can be several meV off.", "The crystal's relaxation moved far from the starting structure.", "The crystal's relaxation began in space group R3 with 10 atoms in the primitive cell, and didn't keep that symmetry.", "The magnetic order is undecided, since the lowest states are too close to rank with confidence. One of them has opposed spins and no net moment, and the values are for another. The spins lie 7.6 Å or more apart and hardly couple, so they would be paramagnetic at all but the lowest temperatures.", "This is the lowest state found from six collinear starts. The list's distances and energies, per Pu, are from rougher runs with fewer k-points, on the structure relaxed from parallel spins. With the full k-points, and relaxed only where that promised a gain, the best other state lies within 0.1 meV per Pu of it. The list leaves out further states, from +0.1 up.", "The electrons with a U may settle in several states, and this is the lowest that a search found in this cell. The orbitals with a U have less symmetry than the starting structure, and the atoms were free to follow. An order of f orbitals can distort a crystal far more here than it really does."]}}